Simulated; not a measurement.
{"formula": "Ba6Sr2RhAu", "space_group": "Fm-3m", "property": "orbital make-up of the electronic states", "method": {"name": "r²SCAN, with Löwdin's projections of the states", "program": "our DFT code", "known_error": "In our tests on 61 crystals, our DFT code and VASP agreed within 0.05 eV on a centre and 1 point on a share nine times in ten, but another choice of orbitals often changes a share by 10 to 60% of itself, and typically moves a centre by 0.1 eV, or by 0.3 for an early metal's d and 0.7 for a metal's p."}, "notes": ["Our DFT code projects the states on free atoms' orbitals, made orthogonal by Löwdin's method, and our own script averages over energy, so counts and shares are approximate.", "A shell's centre is the mean energy of the middle 80% of its filled states, over all its element's atoms, and its marks are the means around their 10% and 90% points. Its count includes its share of the bonds, so a formally empty shell has one too.", "Energies are from the Fermi level, and states are counted down to −12 eV, or −17 for Ba 5p. A shell may have gaps between its marks, so its centre is a mean and needn't be a level. Weight in a distant band can pull a mark far out, and the centre too.", "Densities of states are of both spins, and are converged to about 5%, except beside narrow peaks and in dips. Those at the Fermi level are averaged over about 0.1 eV, so beside a steep edge they take in its tail.", "The rest of the states lies in shells that aren't named, such as most elements' outer s, or in no orbital, as between the atoms. Most metals' empty p shells aren't projected on, so their neighbours' counts and shares take in part of that weight.", "The empty d shells of Ba and Sr are projected on for the shares, and not for the counts.", "The d shells of Ba and Sr are wide enough to take in part of the neighbours' states, so their weight at the Fermi level can be too high.", "These states are calculated without spin–orbit coupling, which would split Au 5d and Ba 5p."], "values": {"filled_shells": {"Ba 5p": {"electrons_per_atom": 6.0, "centre_eV": -14.29, "lower_mark_eV": -14.5, "upper_mark_eV": -14.1}, "Rh 4d": {"electrons_per_atom": 9.1, "centre_eV": -1.83, "lower_mark_eV": -2.0, "upper_mark_eV": -1.6}, "Au 5d": {"electrons_per_atom": 9.9, "centre_eV": -4.7, "lower_mark_eV": -4.7, "upper_mark_eV": -4.7}}, "states_at_the_fermi_level_per_eV_per_atom": 0.76, "mean_states_per_eV_per_atom_in_ranges_from_the_fermi_level": {"−1.5 to 0 eV": 0.72, "−0.3 to 0 eV": 0.85, "0 to 0.3 eV": 0.61, "0 to 1.5 eV": 1.56}, "shares_at_the_fermi_level_percent": {"Ba 5d": 54, "Sr 4d": 24, "Rh 4d": 1, "the rest": 21}, "states_at_the_fermi_level_per_eV_per_atom_of_its_element": {"Ba 5d": 0.69, "Sr 4d": 0.9, "Rh 4d": 0.084, "Au 5d": 0.016}}, "structure": {"cell": {"a": 12.793}, "sites": [["Ba", "24e", 0.2408, 0, 0], ["Sr", "8c", 0.25, 0.25, 0.25], ["Rh", "4a", 0, 0, 0], ["Au", "4b", 0.5, 0.5, 0.5]], "relaxed_in": "r²SCAN", "starting_structure": "a calculated one from the Alexandria database"}, "ground_state": {"method": "r²SCAN", "program": "our DFT code", "energy_above_hull_meV_per_atom": 35, "magnetic_order": "none"}, "notes_on_the_results": {"notes": ["Within 1.5 eV of the Fermi level the density of states, per eV and atom and averaged over about 0.1 eV, is highest (2.44) at +0.85 eV. Within 1.5 eV of the Fermi level it is lowest (0.039) at −1.00 eV."]}, "run_times": {"this_property": ["Our DFT code, r²SCAN single point with density of states, 2 runs (10 atoms, 5×5×5 k-mesh, 9×9×9 k-mesh for the density of states): 11 to 17 s each on 16 vCPUs (AMD EPYC).", "Of these, the runs added for the analysis of the shells (methods run: r²SCAN) used 2.9 vCPU-minutes.", "Of these, the runs added for the analysis of the Fermi level (methods run: r²SCAN) used 4.5 vCPU-minutes.", "A calculation may also rest on runs that weren't added for it."]}}